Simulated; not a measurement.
{"formula": "Rb2Zn3PdF12", "space_group": "R-3m", "property": "effective masses", "method": {"name": "r²SCAN without spin–orbit coupling or phonons, as the bare bands' conductivity masses, averaged over each edge's carriers at 300 K", "program": "The DFT code and BoltzTraP2 26.3.1"}, "notes": ["A carrier's mass is the harmonic mean over directions.", "The distance to the next band is the least at one k-point, among the states within 0.1 eV of the edge.", "Values are capped at 50 mₑ. A heavier mass is only rough, and the interpolation's noise can make it far too light.", "Coordinates of k are in the reciprocal axes of the conventional cell.", "The remaining notes are on the crystal's structure and ground state.", "In our tests on compounds of Rh, Ir, Pd, Pt or Au with oxygen or a halogen, the gap in r²SCAN was typically 30 to 50% narrower than HSE06's, which may itself be too wide."], "caution": "Some of these results are doubtful; see the notes after them.", "structure": {"cell": {"a": 7.228, "c": 18.707}, "sites": [["Rb", "6c", 0, 0, 0.3964], ["Zn", "9d", 0.5, 0, 0.5], ["Pd", "3a", 0, 0, 0], ["F", "18h", 0.1284, 0.8716, 0.9438], ["F", "18h", 0.1331, 0.8669, 0.191]], "relaxed_in": "r²SCAN", "starting_structure": "a calculated one from the Alexandria database"}, "values": {"electron_mass_mₑ": 7.2, "electron_masses_by_direction_mₑ": {"in the ab plane": 10, "along c": 4.5}, "electron_density_of_states_mass_mₑ": 17, "effective_density_of_conduction_states_at_300_K_per_cm3": 1.8e+21, "conduction_bottom_at": "near k = (0.32, 0, 1.03)", "distance_to_the_next_conduction_band_eV": 0.0, "hole_mass_mₑ": 1.6, "hole_masses_by_direction_mₑ": {"in the ab plane": 1.1, "along c": "over 50"}, "hole_density_of_states_mass_mₑ": 3.7, "effective_density_of_valence_states_at_300_K_per_cm3": 1.8e+20, "valence_top_at": "Γ", "distance_to_the_next_valence_band_eV": 1.05}, "ground_state": {"method": "r²SCAN", "program": "dft", "energy_above_hull_meV_per_atom": 50, "magnetic_order": "none"}, "notes_on_the_results": {"notes": ["Holes, whose edge lies at Γ: 1.08 mₑ in the ab plane and 18000 along c, with a harmonic mean of 1.63. Their density-of-states mass, with all bands and valleys, is 3.73 mₑ. At the edge's own wavevector, the next band lies 1.20 eV lower. Among the states within 0.1 eV of the edge, that vertical distance falls to about 1.05 eV.", "The gap of these bands, 1.10 eV, is well under HSE06's with spin–orbit coupling, 2.67, so their edges may be other states than the real ones, or have other shapes."], "on_the_method": {"known_error": "We have no test on bands as narrow as its electrons', whose masses depend strongly on the functional, and whose real carriers often hop as small polarons."}}, "run_times": {"this_property": ["r²SCAN single point with band energies, 2 runs (18 atoms, 50 k-points): 11 s (bands at 1 k-point) and 33 s (bands at 32 k-points) on 4 vCPUs (Intel Xeon).", "r²SCAN single point with band energies, 4 runs (18 atoms, 50 k-points): from 25 s to 28 s (both of those: bands at 320 k-points) on 16 vCPUs (Intel Xeon), summing to 1.8 min.", "BoltzTraP2, band interpolation and Boltzmann transport (18 atoms, 3 bands, 389 irreducible k-points): 4 s on 4 vCPUs (Intel Xeon).", "Together these used 31 vCPU-minutes."]}}